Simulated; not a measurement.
{"formula": "Pd3Cu3Zn2", "space_group": "Pmmm", "property": "relaxed structure and formation energy", "method": {"name": "r²SCAN", "program": "dft", "known_error": "On alloys and other crystals with few anions or none in our tests, it missed measured formation enthalpies by 0.05 eV per atom and volumes by 1.5% on average. Its competing phases and elements may have used any of our builds. Put on one zero, their energies agreed within 0.13 meV per atom in nine of ten, but about one magnetic run in fifty ended in another state."}, "notes": ["A learned potential took the relaxation's first steps, and DFT finished it. No distortion of lower symmetry was looked for, except any that an order of spins or orbitals brings, so the crystal may be unstable against one.", "The hull is built from a list of measured and predicted phases of these elements, in the same method. Most of those were relaxed by a learned potential and then loosely by DFT, which in a few left the potential's cell as it was.", "In our tests the cohesive energies of 22 transition metals missed by 0.4 eV per atom on average, and a compound carries its elements' errors in proportion.", "The states at the Fermi level are averaged over about 0.1 eV.", "A label such as Pd1 counts that element's sites, in the structure's order.", "The formation energy is relative to fcc Pd (ferromagnetic in r²SCAN, unlike the real metal; the moments lower that metal by about 10 meV per Pd atom), fcc Cu and hcp Zn.", "Our list of phases has no other structure of this formula, so none was compared."], "values": {"formation_energy_eV_per_atom": -0.319, "energy_above_hull_meV_per_atom": 40, "cohesive_energy_eV_per_atom": 3.69, "band_gap_eV": 0.0, "states_at_fermi_level_per_eV_per_atom": 0.26, "unenhanced_sommerfeld_coefficient_mJ_per_K2_per_mol_of_atoms": 0.61, "density_g_per_cm3": 10.06, "volume_Å3_per_atom": 13.22, "magnetic_order": "none", "dimensions_of_bonding": 3, "is_polar": false, "nearest_neighbours_Å": {"Cu–Cu": 2.56, "Pd–Zn": 2.59, "Pd–Cu": 2.6}, "neighbours": {"Pd1": "4 Zn at 2.59 Å, 4 Cu at 2.65 Å and 4 Pd at 2.78 Å [cuboctahedron]", "Pd2": "4 Zn at 2.59 Å and 8 Cu (4 at 2.60 and 4 at 2.78 Å) [cuboctahedron]", "Pd3": "4 Cu at 2.62 Å, 4 Zn at 2.63 Å and 4 Pd at 2.78 Å [cuboctahedron]", "Cu1": "4 Cu at 2.56 Å, 4 Zn at 2.62 Å and 4 Pd at 2.78 Å [cuboctahedron]", "Cu2": "2 Cu at 2.56 Å, 6 Pd (2 at 2.60, 2 at 2.62 and 2 at 2.65 Å) and 4 Zn at 2.78 Å [cuboctahedron]", "Zn": "6 Pd (4 at 2.59 and 2 at 2.63 Å) and 6 Cu (2 at 2.62 and 4 at 2.78 Å) [cuboctahedron]"}, "shortest_distances_of_other_pairs_Å": {"Zn–Zn": 3.42}, "lowest_mixture_of_other_formulas": [{"formula": "Pd2CuZn", "space_group": "Fm-3m", "share_of_atoms": 0.5, "formation_energy_eV_per_atom": -0.421, "structure_is_from": "the Materials Project"}, {"formula": "PdZn", "space_group": "P4/mmm", "share_of_atoms": 0.25, "formation_energy_eV_per_atom": -0.596, "structure_is_from": "the Materials Project"}, {"formula": "Cu", "share_of_atoms": 0.25}], "energy_above_that_mixture_meV_per_atom": 40}, "structure": {"cell": {"a": 3.878, "b": 3.978, "c": 6.853}, "sites": [["Pd", "1a", 0, 0, 0], ["Pd", "1c", 0, 0, 0.5], ["Pd", "1f", 0.5, 0.5, 0], ["Cu", "1h", 0.5, 0.5, 0.5], ["Cu", "2r", 0, 0.5, 0.2562], ["Zn", "2s", 0.5, 0, 0.2502]], "relaxed_in": "r²SCAN", "before_relaxation": {"source": "a calculated one from the Alexandria database", "space_group": "Pmmm", "cell": {"a": 3.89, "b": 3.995, "c": 7.077}, "sites": [["Pd", "1a", 0, 0, 0], ["Pd", "1c", 0, 0, 0.5], ["Pd", "1f", 0.5, 0.5, 0], ["Cu", "1h", 0.5, 0.5, 0.5], ["Cu", "2r", 0, 0.5, 0.2558], ["Zn", "2s", 0.5, 0, 0.2502]]}}, "notes_on_the_results": {"notes": ["No lower state came from starting with parallel spins."]}, "run_times": {"relaxation_and_ground_state": ["The learned potential PET-MAD, first guess at the structure, which DFT may not use (8 atoms): 14 s on 4 vCPUs (Intel Xeon).", "r²SCAN single point, 5 runs (8 atoms): from 6 s (90 k-points, spin-polarised) to 19 s (810 k-points) on 4 vCPUs (AMD EPYC), summing to 67 s.", "r²SCAN relaxation, 2 runs (8 atoms): 8 s (336 k-points, 5 steps) and 10 s (810 k-points, 6 steps) on 16 vCPUs (AMD EPYC).", "r²SCAN single point with band energies (8 atoms, 392 k-points, bands at 342 k-points): 9 s on 16 vCPUs (AMD EPYC).", "Together these used 13 vCPU-minutes."]}}